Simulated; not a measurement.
{"formula": "CsRh(SO4)2", "space_group": "P-3", "property": "relaxed structure and formation energy", "method": {"name": "r²SCAN", "program": "dft", "known_error": "On oxides and halides in our tests, it missed measured formation enthalpies by 0.07 eV per atom and volumes by 1% on average. Its competing phases and elements may have used any of our builds. Put on one zero, their energies agreed within 0.13 meV per atom in nine of ten, but about one magnetic run in fifty ended in another state."}, "notes": ["A learned potential took the relaxation's first steps, and DFT finished it. No distortion of lower symmetry was looked for, except any that an order of spins or orbitals brings, so the crystal may be unstable against one.", "The hull is built from a list of measured and predicted phases of these elements, in the same method. Most of those were relaxed by a learned potential and then loosely by DFT, which in a few left the potential's cell as it was.", "In our tests the cohesive energies of 22 transition metals missed by 0.4 eV per atom on average, and a compound carries its elements' errors in proportion.", "A label such as O1 counts that element's sites, in the structure's order.", "The formation energy is relative to bcc Cs, fcc Rh, orthorhombic S₈ and O₂ molecules.", "In our tests on compounds of Rh, Ir, Pd, Pt or Au with oxygen or a halogen, the gap in r²SCAN was typically 30 to 50% narrower than HSE06's, which may itself be too wide."], "structure": {"cell": {"a": 4.78, "c": 9.047}, "sites": [["Cs", "1a", 0, 0, 0], ["Rh", "1b", 0, 0, 0.5], ["S", "2d", "1/3", "2/3", 0.3118], ["O", "2d", "1/3", "2/3", 0.151], ["O", "6g", 0.0486, 0.3607, 0.3647]], "relaxed_in": "r²SCAN", "before_relaxation": {"source": "a calculated one, made by putting other elements into a structure from the Materials Project or the Crystallography Open Database and relaxing it with the learned potential PET-OMat", "space_group": "P-3", "cell": {"a": 4.872, "c": 9.019}, "sites": [["Cs", "1a", 0, 0, 0], ["Rh", "1b", 0, 0, 0.5], ["S", "2d", "1/3", "2/3", 0.3111], ["O", "2d", "1/3", "2/3", 0.1486], ["O", "6g", 0.0547, 0.3606, 0.3636]]}}, "values": {"formation_energy_eV_per_atom": -1.495, "energy_above_hull_meV_per_atom": 0, "cohesive_energy_eV_per_atom": 4.39, "band_gap_eV": 2.35, "gap_is_direct": false, "least_direct_gap_eV": 2.37, "density_g_per_cm3": 3.97, "volume_Å3_per_atom": 14.92, "magnetic_order": "none", "dimensions_of_bonding": 3, "is_polar": false, "nearest_neighbours_Å": {"S–O": 1.46, "Rh–O": 2.03, "Cs–O": 3.08}, "neighbours": {"Cs": "6 O at 3.08 Å [CsO₆ octahedron, angles 78 to 102°; 6 more O at 3.68 Å]", "Rh": "6 O at 2.03 Å [RhO₆ octahedron]", "S": "4 O (1 at 1.46 and 3 at 1.49 Å)", "O1": "1 S at 1.46 Å and 3 Cs at 3.08 Å", "O2": "1 S at 1.49 Å and 1 Rh at 2.03 Å (S–O–Rh 133°)"}, "lowest_mixture_of_other_formulas": [{"formula": "Rh2(SO4)3", "space_group": "R-3", "share_of_atoms": 0.472, "formation_energy_eV_per_atom": -1.198, "structure_is_from": "OQMD"}, {"formula": "Cs2S2O7", "space_group": "P-1", "share_of_atoms": 0.458, "formation_energy_eV_per_atom": -1.809, "structure_is_by_analogy": true}, {"formula": "Rh2O3", "space_group": "Pbcn", "share_of_atoms": 0.069, "formation_energy_eV_per_atom": -0.894, "structure_is_from": "the Materials Project"}], "energy_above_that_mixture_meV_per_atom": -38}, "notes_on_the_results": {"notes": ["Through its 6 O, Rh shares corners with 6 S. Through its 4 O, S shares corners with 3 Rh. That count leaves out Cs.", "Another structure of this formula, one from OQMD in space group P-1, lies 1 meV per atom above the crystal, which counts as a tie, and has nearly the same volume.", "No moments survive from a start with parallel spins.", "The band gap is indirect, from L to a point near k = (0.29, −0.11, 0.27). The least direct gap lies at L. Here k is in the reciprocal axes of the conventional cell."]}, "run_times": {"relaxation_and_ground_state": ["The learned potential PET-MAD, first guess at the structure, which DFT may not use (12 atoms): 9 s on 4 vCPUs (Intel Xeon).", "r²SCAN single point, 2 runs (12 atoms): 14 s (75 k-points, spin-polarised) and 14 s (243 k-points) on 4 vCPUs (Intel Xeon).", "r²SCAN relaxation (12 atoms, 75 k-points, 5 steps): 16 s on 4 vCPUs (Intel Xeon).", "r²SCAN single point with band energies (12 atoms, 75 k-points, bands at 97 k-points): 8 s on 16 vCPUs (Intel Xeon).", "r²SCAN single point with band energies (12 atoms, 75 k-points, bands at 53 k-points): 13 s on 4 vCPUs (Intel Xeon).", "Together these used 6.5 vCPU-minutes."]}}